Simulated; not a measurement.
{"formula": "Sr2Pd2Ga", "space_group": "C2/c", "property": "relaxed structure and formation energy", "method": {"name": "r²SCAN", "program": "dft", "known_error": "On alloys and other crystals with few anions or none in our tests, it missed measured formation enthalpies by 0.05 eV per atom and volumes by 1.5% on average. Its competing phases and elements may have used one too. Put on one zero, their energies agreed within 0.13 meV per atom in nine of ten, but about one magnetic run in fifty ended in another state."}, "notes": ["A learned potential took the relaxation's first steps, and DFT finished it. No distortion of lower symmetry was looked for, except any that an order of spins or orbitals brings, so the crystal may be unstable against one.", "The hull is built from a list of measured and predicted phases of these elements, in the same method. Most of those were relaxed by a learned potential and then loosely by DFT, which in a few left the potential's cell as it was.", "In our tests the cohesive energies of 22 transition metals missed by 0.4 eV per atom on average, and a compound carries its elements' errors in proportion.", "The states at the Fermi level are averaged over about 0.1 eV.", "The formation energy is relative to fcc Sr (ferromagnetic in r²SCAN, unlike the real metal; the moments lower that metal by about 8 meV per Sr atom), fcc Pd (ferromagnetic in r²SCAN, unlike the real metal; the moments lower that metal by about 10 meV per Pd atom) and α-Ga."], "structure": {"cell": {"a": 10.186, "b": 6, "c": 8.038, "beta": 102.44}, "sites": [["Sr", "8f", 0.15, 0.1319, 0.1485], ["Pd", "8f", 0.1251, 0.3707, 0.5037], ["Ga", "4e", 0, 0.6184, 0.25]], "relaxed_in": "r²SCAN", "before_relaxation": {"source": "a calculated one from the Alexandria database", "space_group": "C2/c", "cell": {"a": 10.26, "b": 6.048, "c": 8.108, "beta": 102.48}, "sites": [["Sr", "8f", 0.1502, 0.1305, 0.149], ["Pd", "8f", 0.1259, 0.3715, 0.5034], ["Ga", "4e", 0, 0.6193, 0.25]]}}, "values": {"formation_energy_eV_per_atom": -0.71, "energy_above_hull_meV_per_atom": 0, "cohesive_energy_eV_per_atom": 3.64, "band_gap_eV": 0.0, "states_at_fermi_level_per_eV_per_atom": 0.23, "unenhanced_sommerfeld_coefficient_mJ_per_K2_per_mol_of_atoms": 0.53, "density_g_per_cm3": 6.34, "volume_Å3_per_atom": 23.99, "magnetic_order": "none", "dimensions_of_bonding": 3, "is_polar": false, "nearest_neighbours_Å": {"Pd–Ga": 2.58, "Sr–Pd": 3.15}, "neighbours": {"Sr": "6 Pd at 3.15 to 3.25 Å, 4 Ga at 3.47 to 3.61 Å and 5 Sr at 3.73 to 3.80 Å", "Pd": "2 Ga at 2.58 and 2.62 Å (110° apart), 2 Pd at 2.94 and 2.97 Å and 6 Sr at 3.15 to 3.25 Å", "Ga": "4 Pd (2 at 2.58 and 2 at 2.62 Å) and 8 Sr at 3.47 to 3.61 Å [icosahedron]"}, "lowest_mixture_of_other_formulas": [{"formula": "Sr3Pd3Ga2", "space_group": "Pnma", "share_of_atoms": 0.8, "formation_energy_eV_per_atom": -0.717, "structure_is_from": "Alexandria"}, {"formula": "SrPd", "space_group": "Cmcm", "share_of_atoms": 0.2, "formation_energy_eV_per_atom": -0.606, "structure_is_from": "the Materials Project"}], "energy_above_that_mixture_meV_per_atom": -16}, "notes_on_the_results": {"notes": ["Another structure of this formula, one built by analogy with a form of Sr₂Pd₂Al, in space group Fdd2, lies 1 meV per atom above the crystal, which counts as a tie, and has nearly the same volume.", "The relaxed crystal is itself among the listed phases, one built by analogy with a form of Sr₂Pd₂In.", "No lower state came from starting with parallel spins.", "It has no gap, as the valence and conduction bands overlap, by at least 0.60 eV."]}, "run_times": {"relaxation_and_ground_state": ["r²SCAN single point, 2 runs (10 atoms): 13 s (144 k-points, light settings) and 18 s (48 k-points, spin-polarised) on 4 vCPUs (AMD EPYC).", "r²SCAN single point, 3 runs (10 atoms): from 10 s (144 k-points, spin-polarised, light settings) to 13 s (384 k-points) on 16 vCPUs (AMD EPYC), summing to 35 s.", "r²SCAN relaxation (10 atoms, 192 k-points, 4 steps): 12 s on 16 vCPUs (AMD EPYC).", "r²SCAN single point with band energies, 3 runs (10 atoms, 192 k-points): from 14 s (bands at 69 k-points) to 21 s (bands at 268 k-points) on 16 vCPUs (AMD EPYC), summing to 52 s.", "Together these used 28 vCPU-minutes."]}}